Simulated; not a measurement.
{"formula": "TiFeSi", "space_group": "Pnma", "property": "magnetic ordering temperature, exchange couplings and magnons", "method": {"name": "r²SCAN linear response, with a classical Monte Carlo", "program": "The DFT code and UppASD 6.0.2"}, "notes": ["These values belong to the calculated collinear order, which may well not be the real one, and another order would have others.", "The spins are turned slightly, with all the electrons free to relax, and the energy is mapped on E = −Σ J e·e over pairs of unit vectors, so a positive J favours parallel spins.", "The Curie–Weiss temperature is much rougher than an ordering temperature, and can have the wrong sign where couplings compete.", "A coupling's neighbours are the number of such pairs that an atom of its first site has, on average.", "The remaining notes are on the crystal's structure and ground state.", "r²SCAN can give a metal moments that are too large, or that the real one lacks, and can choose the wrong order."], "caution": "The crystal's structure or ground state is in some doubt; see the notes after the results.", "structure": {"cell": {"a": 6.32, "b": 3.441, "c": 7.392}, "sites": [["Ti", "4c", -0.0392, 0.25, 0.1726], ["Fe", "4c", 0.3682, 0.25, 0.9389], ["Si", "4c", 0.243, 0.25, 0.6319]], "relaxed_in": "r²SCAN", "starting_structure": "a calculated one from the Alexandria database"}, "values": {"curie_temperature_K": 641, "mean_field_temperature_K": 965, "curie_weiss_temperature_K": 965, "model_keeps_the_order": true, "magnon_bandwidth_meV": 414, "spin_wave_stiffness_meV_Å2": 534, "exchange_stiffness_pJ_per_m": 11, "mean_spins_with_what_they_induce_μB": {"Fe": 1.99}, "chief_couplings": [{"pair": "Fe–Fe", "distance_Å": 2.56, "neighbours": 2, "J_meV": 71.6}, {"pair": "Fe–Fe", "distance_Å": 3.44, "neighbours": 2, "J_meV": 21.7}, {"pair": "Fe–Fe", "distance_Å": 4.22, "neighbours": 2, "J_meV": -7.3}, {"pair": "Fe–Fe", "distance_Å": 4.34, "neighbours": 4, "J_meV": 9.5}, {"pair": "Fe–Fe", "distance_Å": 5.04, "neighbours": 2, "J_meV": 5.8}, {"pair": "Fe–Fe", "distance_Å": 5.44, "neighbours": 4, "J_meV": 2.2}]}, "ground_state": {"method": "r²SCAN", "program": "dft", "energy_above_hull_meV_per_atom": 0, "magnetic_order": "ferromagnetic"}, "notes_on_the_results": {"notes": ["In this calculation it is a metal. The moment on Ti (0.13 μB) counts as induced, and not as a spin. Induced moments are by Hirshfeld's partitioning.", "All of one atom's couplings add up to: Fe +249 meV. The model fades them out between 12 and 24 Å, and each sum is of the faded ones, though the chief couplings are given whole.", "In the model this order is stable against every small turn, so no spiral, canting or other order lies lower.", "The magnons are from linear spin-wave theory without anisotropy. Their stiffness is the geometric mean of three principal values that run from 450 to 750 meV Å². The higher magnons would be broadened by the electrons' spin flips.", "The response is on a k-mesh of 576 points, with a smearing of 0.1 eV.", "A metal's distant couplings converge slowly. In our test on 142 metals of up to 16 atoms, by the force theorem, a k-mesh 1.5 times as fine, with the couplings faded out by 36 Å, changed the mean-field temperature by a median 1%. It changed those stiffnesses and magnon speeds that we would give as values by a median 3%, and one in ten by over 14%, and it reversed the order's stability against small turns in 9 of the metals.", "The remaining notes are on the crystal's structure and ground state.", "The crystal's relaxation moved far from the starting structure."]}, "run_times": {"this_property": ["r²SCAN single point (12 atoms, 96 k-points, spin-polarised, light settings): 31 s on 4 vCPUs (Intel Xeon).", "r²SCAN single point with exchange couplings (12 atoms, 576 k-points, spin-polarised): 14 min on 8 vCPUs (Intel Xeon).", "UppASD, classical Heisenberg Monte Carlo temperature scan with the model's ground state and spin waves (4 spins and 2,896 couplings per cell, supercells of some thousands of spins): 11 min on 4 vCPUs (AMD EPYC).", "Together these used 2.6 vCPU-hours."]}}